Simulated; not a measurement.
{"material": "amorphous Si₃₈Ba₂₈Pb₂₂Te₁₂ oxide", "family": "optical oxide films and glasses", "design": {"base": "Si", "second": "Pb", "second_percent": 22, "third": "Ba", "third_percent": 28, "fourth": "Te", "fourth_percent": 12}, "nominal_atomic_percent": {"Ba": 11.2, "O": 60.0, "Pb": 8.8, "Si": 15.2, "Te": 4.8}, "method": "One cell of this glass, which learned potentials quenched from the melt and DFT then relaxed. One cell's values scatter about the glass's. Springs kept the hot anions from pairing. So fast a quench leaves more disorder than a real glass has, and the composition may really crystallise or unmix. VASP then calculated the cells in r²SCAN+rVV10 at one k-point, without spin. A learned potential proposes how the ions follow a strain or a field, and directions in which it slides are pinned. That can leave one cell's modulus a fifth too high. The moduli are Voigt's averages, an upper bound. Neighbours are counted within 1.32 times the cation's usual distance to its three nearest anions, and their means are over the cations. The mean bond length averages each kind of bond's median. The formation energy is from the elements' crystals and molecules, with no correction. The electrons' responses are plain r²SCAN's. The spectrum is of independent electrons on a finer mesh, with the empty bands raised by HSE06's shift. Tauc's line is fitted where α is 30,000 to 200,000 per cm, and no gap is given where it ends well below the cells' lowest transitions. The index is at 633 nm, from ε∞ in a finite field, with that spectrum's dispersion.", "check_against_measurements": {"summary": "Against measurements on dense films and bulk glasses of oxides and oxynitrides, this method's mean error, and its root-mean-square error in a change, were: density 1% low and 5% (45 cases); Young's modulus 18% low and 21% (29 cases); index 1% high and 3% (34 cases); dielectric constant κ 3% low and 37% (76 cases); Tauc gap 13% low and 23% (31 cases, and 1 with no value). Over amorphous materials of all sorts, they were 1% high and 2% for 50 bond lengths, and 1% high and 13% for 53 coordination numbers. No formation energy or thermal conductivity was compared.", "properties": {"density": {"bar": "met", "least_change_taken_as_resolved": "12%"}, "Young's modulus": {"bar": "missed, with an error in a change of 21% (23% among films), against a bar of 11% and 64% for predicting no change", "least_change_taken_as_resolved": "26%"}, "refractive index": {"bar": "missed, with an error in a change of 4.1% among films, against a bar of 3.5% and 19% for predicting no change", "least_change_taken_as_resolved": "7%"}, "dielectric constant κ": {"bar": "missed, with an error in a change of 37% (45% among films), against a bar of 15% and 90% for predicting no change", "least_change_taken_as_resolved": "57%"}, "Tauc gap": {"bar": "missed, with an error in a change of 23%, against a bar of 9% and 39% for predicting no change", "least_change_taken_as_resolved": "26%"}, "mean bond length": {"bar": "missed, with an error in a change of 2.7% among films, against a bar of 2% and 22% for predicting no change", "least_change_taken_as_resolved": "4%"}, "mean coordination number": {"bar": "missed, with an error in a change of 13% (15% among films), against a bar of 10% and 69% for predicting no change", "least_change_taken_as_resolved": "17%"}}}, "atoms_in_the_cell": {"Ba": 11, "O": 60, "Pb": 9, "Si": 15, "Te": 5}, "density_g_per_cm3": 5.293, "youngs_modulus_gpa": 36.661, "mean_coordination": 5.15, "mean_bond_length_angstrom": 2.299, "formation_energy_ev_per_atom": -2.529, "bulk_modulus_gpa": 36.087, "shear_modulus_gpa": 13.775, "hse06_gap_between_levels_at_gamma_ev": 4.209, "failures": ["It gave no response to a field. Its Born charges missed their sum rule by over 0.1 e an atom, as a stalled run's can, and it is left out."], "structure_from_the_learned_potential": {"cubic_cell_side_angstrom": 11.984, "positions_angstrom": {"Ba": [[8.586, 5.485, 6.145], [4.522, 7.84, 2.714], [10.918, 5.316, 1.86], [6.529, 6.851, 11.265], [5.735, 9.005, 6.42], [6.409, 0.919, 4.929], [3.246, 8.181, 9.485], [4.527, 3.041, 11.283], [6.538, 2.89, 8.402], [3.877, 4.421, 5.447], [0.658, 0.608, 11.651]], "O": [[8.13, 11.44, 3.59], [2.074, 8.427, 1.591], [11.725, 9.86, 3.429], [8.719, 11.519, 10.172], [3.331, 0.111, 11.947], [2.981, 5.601, 3.13], [11.838, 4.952, 11.275], [10.667, 9.624, 10.284], [9.035, 3.456, 1.289], [0.548, 8.35, 8.887], [10.827, 10.682, 7.501], [3.391, 3.131, 2.027], [5.339, 11.652, 7.177], [4.68, 5.263, 1.092], [11.192, 0.369, 3.463], [0.447, 0.947, 7.458], [3.527, 5.904, 7.914], [5.727, 2.027, 1.419], [2.233, 4.815, 9.969], [8.55, 7.857, 9.888], [0.909, 6.002, 8.026], [6.846, 7.145, 4.712], [10.712, 1.379, 10.031], [4.65, 9.498, 11.387], [3.256, 9.049, 7.119], [5.305, 4.951, 9.644], [10.511, 3.129, 6.929], [0.855, 10.928, 9.156], [4.647, 2.205, 6.499], [5.567, 7.39, 8.622], [8.268, 8.881, 3.233], [8.879, 5.116, 9.138], [1.151, 9.446, 11.218], [11.023, 11.085, 1.139], [7.101, 4.214, 11.625], [8.853, 1.276, 8.121], [0.834, 8.045, 6.33], [8.153, 2.058, 10.498], [10.522, 7.124, 7.527], [2.473, 9.015, 4.575], [5.92, 0.209, 10.928], [5.393, 3.169, 3.762], [2.095, 4.767, 0.655], [10.517, 3.168, 3.657], [9.183, 5.947, 11.714], [2.1, 3.722, 7.44], [4.161, 0.886, 3.304], [5.938, 5.166, 7.055], [11.578, 7.886, 0.821], [11.499, 2.238, 1.245], [4.162, 1.528, 9.13], [7.968, 2.792, 6.221], [9.892, 0.965, 5.658], [5.921, 9.989, 4.027], [1.389, 11.676, 2.108], [9.088, 6.313, 3.525], [1.67, 6.968, 11.354], [6.777, 10.354, 1.527], [1.266, 10.654, 6.459], [6.907, 6.959, 2.039]], "Pb": [[0.825, 7.931, 3.516], [9.791, 9.331, 0.511], [7.347, 0.357, 0.628], [11.934, 2.841, 8.667], [3.505, 11.075, 2.153], [8.986, 9.914, 8.669], [11.952, 1.987, 5.182], [6.808, 4.504, 2.139], [9.9, 10.71, 4.937]], "Si": [[2.021, 9.223, 6.129], [0.299, 11.339, 7.611], [7.8, 7.284, 3.393], [3.292, 4.774, 1.797], [5.196, 5.848, 8.311], [2.191, 5.033, 8.32], [1.102, 8.188, 0.338], [9.3, 2.038, 6.715], [0.105, 7.367, 7.628], [4.661, 2.259, 2.631], [1.374, 5.341, 11.289], [9.184, 1.003, 9.728], [0.215, 9.597, 9.867], [11.907, 11.186, 2.514], [7.221, 10.177, 3.076]], "Te": [[10.057, 1.893, 2.344], [8.911, 3.827, 11.318], [4.373, 11.204, 10.623], [3.835, 0.789, 7.426], [9.884, 6.525, 9.922]]}}, "structure_relaxed_by_dft": {"cubic_cell_side_angstrom": 11.917, "positions_angstrom": {"Ba": [[8.499, 5.399, 6.157], [4.519, 7.74, 2.715], [10.827, 5.321, 1.86], [6.483, 6.827, 11.187], [5.681, 8.964, 6.42], [6.395, 0.886, 4.962], [3.257, 8.063, 9.441], [4.437, 3.018, 11.232], [6.451, 2.739, 8.434], [3.868, 4.373, 5.374], [0.801, 0.722, 11.659]], "O": [[8.11, 11.427, 3.47], [2.082, 8.382, 1.579], [11.656, 9.821, 3.397], [8.673, 11.368, 10.178], [3.407, 0.061, 0.037], [2.836, 5.567, 3.069], [11.745, 4.89, 11.197], [10.662, 9.595, 10.205], [9.026, 3.435, 1.22], [0.607, 8.344, 8.81], [10.81, 10.598, 7.444], [3.391, 3.094, 2.054], [5.246, 11.617, 7.252], [4.646, 5.256, 1.121], [11.137, 0.396, 3.455], [0.422, 0.986, 7.385], [3.511, 5.83, 7.781], [5.717, 2.017, 1.388], [2.181, 4.81, 9.83], [8.535, 7.863, 9.895], [0.881, 6.009, 7.889], [6.638, 7.084, 4.603], [10.697, 1.287, 10.061], [4.713, 9.418, 11.216], [3.215, 8.977, 7.098], [5.213, 4.87, 9.576], [10.428, 3.128, 6.94], [0.913, 10.928, 9.084], [4.572, 2.19, 6.495], [5.562, 7.286, 8.533], [8.169, 8.844, 3.27], [8.818, 5.167, 9.045], [1.217, 9.41, 11.14], [11.039, 11.104, 1.099], [7.057, 4.17, 11.506], [8.853, 1.203, 8.14], [0.779, 8.074, 6.235], [8.136, 1.974, 10.517], [10.424, 7.189, 7.513], [2.493, 8.984, 4.526], [5.875, 0.218, 10.758], [5.43, 3.129, 3.753], [2.137, 4.621, 0.542], [10.337, 3.16, 3.666], [9.137, 5.891, 11.629], [1.993, 3.692, 7.313], [4.197, 0.852, 3.314], [5.924, 5.034, 6.999], [11.498, 7.889, 0.796], [11.53, 2.308, 1.35], [3.926, 1.517, 9.099], [7.882, 2.729, 6.289], [9.834, 0.962, 5.648], [5.913, 10.063, 4.14], [1.449, 11.639, 2.156], [8.994, 6.274, 3.569], [1.65, 6.903, 11.309], [6.572, 10.265, 1.575], [1.304, 10.658, 6.38], [6.91, 6.923, 1.96]], "Pb": [[0.824, 7.879, 3.489], [9.735, 9.394, 0.44], [7.271, 0.309, 0.6], [11.858, 2.829, 8.672], [3.551, 10.946, 2.214], [8.953, 9.822, 8.585], [11.879, 2.062, 5.184], [6.816, 4.458, 2.105], [9.856, 10.651, 4.88]], "Si": [[2.016, 9.204, 6.07], [0.323, 11.306, 7.544], [7.711, 7.24, 3.37], [3.246, 4.724, 1.77], [5.169, 5.747, 8.227], [2.138, 5.011, 8.18], [1.101, 8.159, 0.328], [9.246, 1.999, 6.737], [0.088, 7.397, 7.556], [4.68, 2.222, 2.629], [1.35, 5.282, 11.184], [9.169, 0.92, 9.751], [0.278, 9.594, 9.794], [11.883, 11.158, 2.504], [7.146, 10.156, 3.089]], "Te": [[10.033, 1.878, 2.328], [8.865, 3.795, 11.217], [4.329, 11.132, 10.535], [3.708, 0.79, 7.377], [9.848, 6.512, 9.873]]}}, "run_times": ["melt and quench on the learned potential PET-MAD-S 1.6 (with VASP's single points, to correct its pressure), 5 runs (97 to 100 atoms): 6,519 to 19,720 s each on 4 vCPUs (Intel Xeon).", "r²SCAN+rVV10 relaxation in VASP, 6 runs (97 to 100 atoms): 427 to 1,827 s each on 16 vCPUs (AMD EPYC, Intel Xeon).", "r²SCAN response to a field in VASP, 4 runs (97 to 100 atoms): 1,502 to 2,078 s each on 16 vCPUs (AMD EPYC).", "r²SCAN+rVV10 force constants in VASP, 3 runs (97 to 100 atoms): 610 to 1,452 s each on 16 vCPUs (AMD EPYC, Intel Xeon).", "r²SCAN+rVV10 elastic constants in VASP, 6 runs (97 to 100 atoms): 884 to 1,965 s each on 16 vCPUs (AMD EPYC).", "HSE06 levels in VASP, 4 runs (97 to 100 atoms): 234 to 389 s each on 16 vCPUs (AMD EPYC).", "r²SCAN optical spectrum in VASP, 4 runs (97 to 100 atoms): 706 to 802 s each on 16 vCPUs (AMD EPYC, Intel Xeon).", "r²SCAN response to a field in VASP (again, by damped steps, as the Born charges had missed their sum rule), with no result: 4,064 s on 16 vCPUs (AMD EPYC).", "r²SCAN response to a field in VASP (again, by damped steps, as the Born charges had missed their sum rule) (98 atoms): 1,766 s on 16 vCPUs (AMD EPYC).", "melt and quench on the learned potential PET-MAD-S 1.6 (100 atoms): 4,331 s on 4 vCPUs (Intel Xeon)."]}